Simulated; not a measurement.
{"formula": "CuAsO4", "space_group": "C2/m", "property": "point defect", "of": {"defect": "Cl on O's site", "site": ["O", "4i", 0.1514, 0, 0.586]}, "method": {"name": "r²SCAN+rVV10 supercell at one k-point, searched from several starting structures in PBEsol, relaxed in VASP, given its energies by single points in our DFT code, corrected for its size, and set against HSE06's band edges", "program": "VASP 6.6.1 for the supercells' structures, with our DFT code for their energies, our DFT code for the band edges and the permittivity, and pydefect 0.10.1 for the correction", "known_error": "Twenty donors' levels were 0.15 eV from measured ones on average, but the seven deeper than 0.1 eV were 0.4 off and the worst 1.4; formation energies were 0.5 eV off for Schottky and Frenkel pairs, nearly all in halides, and a like calculation of neutral oxygen vacancies was 0.8 eV off. All those tests but the oxygen vacancies' had VASP's energies for the supercells, and not our DFT code's. The cells weren't relaxed again in our DFT code, which would usually change the energies only slightly."}, "notes": ["Only the nearest neighbours are listed, so longer bonds may be left out.", "The remaining notes are on the crystal's structure and ground state.", "In our tests on oxides and fluorides of Cu or Ag that is beyond divalent, the gap in r²SCAN+rVV10 was typically 45 to 65% narrower than HSE06's, which may itself be too wide."], "caution": "Some of these results are doubtful; see the notes after them.", "values": {"host_band_gap_eV": 2.15, "stable_charges": [1, 0], "further_charges_may_be_stable": true, "transition_levels": [{"charges": "+1/0", "above_valence_band_eV": null, "below_conduction_band_eV": null}], "formation_energy_with_fermi_level_at_valence_band_top_eV": {"+1": 0.93, "0": null}, "formation_energy_with_fermi_level_in_mid_gap_eV": 2.0, "growth_for_these_energies": {"chemical_potentials_from_elements_at_0_K_eV": {"Cl": -1.2, "O": 0.0}, "in_equilibrium_with": ["the phases into which the crystal would decompose, in its place", "Cl₂ gas at 1000 K and 1 bar"]}, "unpaired_electrons": {"+1": 0, "0": 1}}, "structure": {"cell": {"a": 9.242, "b": 2.711, "c": 5.917, "beta": 122.2}, "sites": [["Cu", "2a", 0, 0, 0], ["As", "2d", 0, 0.5, 0.5], ["O", "4i", 0.1514, 0, 0.586], ["O", "4i", 0.4394, 0, 0.1384]], "relaxed_in": "r²SCAN+rVV10", "starting_structure": "a calculated one from the Alexandria database"}, "ground_state": {"method": "r²SCAN+rVV10", "program": "our DFT code", "energy_above_hull_meV_per_atom": 95, "magnetic_order": "none"}, "notes_on_the_results": {"notes": ["Charges from +1 to −1 were calculated, in a supercell of 72 atoms whose images lie 9.6 Å apart. There, at one mean-value k-point, away from Γ, VASP relaxed ten defect structures with PBEsol, and then, with r²SCAN+rVV10, the best at each charge that the defect held. A relaxation stops, often at its first step in the second functional, once it is predicted to gain under 4 meV more in the first or 8 meV in the second, and that gain is counted. One that runs out of steps may have up to 50 meV left. The size correction (after Kumagai and Oba) uses a static permittivity of 4.5 to 18.0 by axis. Of two sites it is on the one that is lowest at a charge of +1, by 0.26 eV in PBEsol. Its other charges were started only there, and on another site its levels may differ.", "Aligned by the mean electrostatic potential, HSE06's valence-band top lies 0.98 eV below r²SCAN+rVV10's, and its conduction-band bottom 0.45 eV above r²SCAN+rVV10's, whose gap is 0.72 eV with the supercell's settings. Unless it is said below, a deep level stays put while those edges move, so its depth changes by that edge's shift.", "The formation energies and levels are from single points in our DFT code with r²SCAN+rVV10, at the same k-point, on the structures that VASP relaxed: the perfect cell's and the defect's at charges of +1 and 0, and also as the trapped electron distorts it. The elements' energies are our DFT code's too, as the chemical potentials are. The structures, the spins, the orbitals that decide which states count and the relaxation that follows a capture are VASP's. So are r²SCAN's own gap and band edges above. Any other structure's energy is VASP's, plus the two codes' difference at the nearest of those charges.", "It isn't known whether the defect can turn negative.", "At a charge of +1, it has 2 As at 2.30 Å and 6 O at 2.64 to 2.79 Å, where O had 2 As at 1.82 Å and 4 O at 2.58 to 2.71 Å, and lies 0.4 Å off the site. At a charge of 0 the defect has the localised electron. 38% of its orbital is on one Cu, with 32% in all on four O and 6% on another Cu nearby. The first Cu's 4 bonds to O, of 1.83 Å, lengthen by 0.03 Å.", "By these energies the crystal can't form from O₂ at 1000 K and 1 bar (−1.10 eV for O), so, of the growths that its competing phases allow, the one that needs the least of that gas is taken, whether or not it is the best. These energies put the crystal 90 meV per atom above its competing phases of other formulas, so it is taken as level with them, which narrows the chemical potentials' range or fixes them.", "The following capture's numbers are only for information, and aren't settled, since the energy of one of its two charges isn't. At a charge of 0 the defect can capture a hole from the valence-band top, which frees 1.51 eV. The atoms then move, by 1.0 amu^½ Å in mass-weighted distance, and give 0.27 eV to phonons, so the emission peaks at 1.24 eV. Of that relaxation, 0.09 eV is the correction for the cell's size, mostly for the ions' polarisation beyond it. The motion and its forces are only those within the cell. By the forces that set off that motion, the phonons' mean energy is 65 meV, and so the Huang–Rhys factor is 4.2. That makes the band 0.31 eV wide at half its height in the cold, and 0.34 eV at 300 K. The two states' parabolas cross 1.4 eV up, which is the classical barrier to capture without light. Any error in HSE06's gap passes into these energies.", "At a charge of −1 the extra electrons spread widely from each of the search's usual starting structures that settled in PBEsol, whose conduction band lies too low. A DX centre isn't ruled out.", "At a charge of 0 the electron is loosely trapped. In our tests such ones came out up to 1.1 eV deeper than in HSE06, so that charge's energy and levels aren't settled.", "These numbers aren't settled, and are only for information. With the Fermi level at the valence-band top, the formation energy came out at 2.44 eV at a charge of 0. A localised carrier's energy is from an orbital of the distorted cell without it, and moves with its band edge from r²SCAN to HSE06. Counted from the valence-band top, the runs put the level (+1/0) at 1.51 eV.", "No growth is in equilibrium with so unstable a crystal. Its own atoms' chemical potentials are on average 0.09 eV higher than those that are used, and one element's may be many times that, which would shift the formation energies, but not the levels. The supercell's shape and volume were held, and the strain around this Cl reaches its images, so the formation energies may be too high or too low.", "The remaining notes are on the crystal's structure and ground state.", "Another structure of this formula, one built by analogy with a form of AuAsO₄, in space group C2/c, lies 16 meV per atom below the crystal."]}, "run_times": {"this_property": ["Our DFT code, r²SCAN single point, 2 runs (6 atoms): 6 s (144 k-points) and 8 s (675 k-points) on 4 vCPUs (AMD EPYC).", "Our DFT code, r²SCAN single point with band energies, 3 runs (6 atoms, 400 k-points): from 7 s (bands at 33 k-points) to 16 s (bands at 498 k-points) on 4 vCPUs (AMD EPYC), summing to 31 s.", "Our DFT code, HSE06 single point with band energies (6 atoms, 240 k-points, bands at 5 k-points): 69 s on 16 vCPUs (AMD EPYC).", "Our DFT code, r²SCAN single point with band energies (6 atoms, 288 k-points, bands at 4 k-points): 8 s on 4 vCPUs (AMD EPYC).", "Our DFT code, r²SCAN DFPT Γ-point phonons, permittivity and Born charges with their ground state (6 atoms, 400 k-points, further k-points of its own for the field's response): 18 s on 16 vCPUs (AMD EPYC).", "pydefect, finite-size charge corrections, 20 runs: 2 to 4 s each on 4 vCPUs (AMD EPYC), summing to 60 s.", "Our DFT code, r²SCAN+rVV10 single point, 4 runs (72 atoms, 1 k-point): from 13 s to 2.4 min (spin-polarised) on 4 vCPUs (Intel Xeon), summing to 4.3 min.", "Our DFT code, r²SCAN+rVV10 single point with band energies, 2 runs (6 atoms, 288 k-points): 4 s (bands at 4 k-points) and 17 s (bands at 22 k-points) on 4 vCPUs (Intel Xeon).", "Its runs, timed or not, include those on the perfect crystal, and any on an element, but not those behind its hull of competing phases."]}}